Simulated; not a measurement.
{"formula": "CuNb2O6", "space_group": "Pbcn", "property": "core-level shift in X-ray photoemission", "of": {"line": "O 1s", "reference": "IrO₂, in space group 136"}, "method": {"name": "r²SCAN without spin–orbit coupling, with a core electron taken out of one atom in a supercell of 144 atoms, and the valence electrons relaxed (ΔSCF). Our own script subtracts the reference crystal's result", "program": "VASP 6.6.1, with our DFT code and pydefect 0.10.1 for a charged supercell's images", "known_error": "Our only tests on magnets were ten lines of Fe, Co, Ni, NiO, Co₃Sn₂S₂, CuBi₂O₄ and VN (to which r²SCAN gives moments), of which divalent Cu's lay 1.5 eV below the measured one, and the others from 0.7 below to 0.4 above, while in ionic oxides without moments most lines were about 1 eV too high."}, "notes": ["The spins were started in the crystal's antiferromagnetic order. The reference, IrO₂, is calculated with no moments allowed, so any shift includes what the moments themselves do.", "The hole leaves the supercell charged. The screening part includes a correction of +0.28 eV for its periodic images, with the electrons' permittivity of 6.0 to 6.1 that our DFT code gives in PBEsol+U.", "Counted from the valence band's top, as the known error's measurements of such crystals are too, a shift tells as much of that top as of the atom's charge. Counted from the Fermi level, as most spectra are, the line would lie higher by up to that top's real distance from the conduction band. The top is r²SCAN's, whose error differs between kinds of state, so a small shift between two crystals with unlike tops may be the functional's.", "The sites of O are numbered as the structure lists them, and a value without a site is the mean over its atoms.", "A positive shift is a higher binding energy than the reference's. The initial-state part is from the level's depth in the ground state, and the screening part is positive where the hole is screened less well than in the reference. Satellites, vibrations and surfaces are left out.", "The level's depth is from the crystal's own cell, and the screening part from two runs of the supercell with the same settings, with the hole and without. There the hole's atom is a species of its own, and the others may have softer PAW files.", "The reference was calculated at its measured structure.", "The remaining notes are on the crystal's structure and ground state.", "r²SCAN can choose the wrong magnetic order, or give one to a crystal that really has none."], "caution": "The crystal's structure or ground state is in some doubt; see the notes after the results.", "structure": {"cell": {"a": 14.132, "b": 5.605, "c": 5.138}, "sites": [["Cu", "4c", 0, 0.1693, 0.25], ["Nb", "8d", 0.1594, 0.3152, 0.7106], ["O", "8d", 0.0843, 0.0901, 0.8448], ["O", "8d", 0.0919, 0.399, 0.3917], ["O", "8d", 0.2408, 0.3688, 0.0366]], "relaxed_in": "r²SCAN", "starting_structure": "a measured one from the Crystallography Open Database"}, "values": {"binding_energy_from_the_valence_band_top_eV": 528.51, "binding_energy_shift_eV": -1.49, "initial_state_part_eV": -2.55, "screening_part_eV": 1.06, "binding_energy_from_the_valence_band_top_by_site_eV": {"O1": 528.46, "O2": 528.57, "O3": 528.51}, "binding_energy_shift_by_site_eV": {"O1": -1.54, "O2": -1.43, "O3": -1.49}, "initial_state_part_by_site_eV": {"O1": -2.51, "O2": -2.5, "O3": -2.64}, "screening_part_by_site_eV": {"O1": 0.97, "O2": 1.07, "O3": 1.15}, "counted_from": "the valence band's top", "reference_counted_from": "the Fermi level"}, "ground_state": {"method": "r²SCAN", "program": "our DFT code", "energy_above_hull_meV_per_atom": 6, "magnetic_order": "antiferromagnetic"}, "notes_on_the_results": {"notes": ["The remaining notes are on the crystal's structure and ground state.", "Without a U, the gap in r²SCAN of a compound with moments on an open d shell can be several times too narrow."]}, "run_times": {"this_property": ["Our DFT code, PBEsol+U DFPT permittivity and Born charges with their ground state (36 atoms, 50 k-points, 72-point k-mesh for the field's response in a reduced basis, spin-polarised): 13 min on 16 vCPUs (AMD EPYC).", "pydefect, image-charge correction: 2 s on 4 vCPUs (AMD EPYC).", "Its runs, timed or not, include those on its reference."]}}